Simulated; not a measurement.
{"formula": "Mg6AuSn2", "space_group": "Immm", "property": "orbital make-up of the electronic states", "method": {"name": "r²SCAN, with Löwdin's projections of the states", "program": "our DFT code", "known_error": "In our tests on 61 crystals, our DFT code and VASP agreed within 0.05 eV on a centre and 1 point on a share nine times in ten, but another choice of orbitals often changes a share by 10 to 60% of itself, and typically moves a centre by 0.1 eV, or by 0.3 for an early metal's d and 0.7 for a metal's p."}, "notes": ["Our DFT code projects the states on free atoms' orbitals, made orthogonal by Löwdin's method, and our own script averages over energy, so counts and shares are approximate.", "A shell's centre is the mean energy of the middle 80% of its filled states, over all its element's atoms, and its marks are the means around their 10% and 90% points. Its count includes its share of the bonds, so a formally empty shell has one too.", "Energies are from the Fermi level, and states are counted down to −12 eV, or −17 for Sn 5s and Sn 5p. A shell may have gaps between its marks, so its centre is a mean and needn't be a level. Weight in a distant band can pull a mark far out, and the centre too.", "Densities of states are of both spins, and are converged to about 5%, except beside narrow peaks and in dips. Those at the Fermi level are averaged over about 0.1 eV, so beside a steep edge they take in its tail.", "These states are calculated without spin–orbit coupling, which would split Au 5d and Sn 5p."], "caution": "Some of these results are doubtful; see the notes after them.", "values": {"filled_shells": {"Au 5d": {"electrons_per_atom": 9.8, "centre_eV": -5.07, "lower_mark_eV": -5.3, "upper_mark_eV": -4.8}, "Sn 5s": {"electrons_per_atom": 1.8, "centre_eV": -7.49, "lower_mark_eV": -8.5, "upper_mark_eV": -3.5}, "Sn 5p": {"electrons_per_atom": 4.4, "centre_eV": -2.16, "lower_mark_eV": -3.9, "upper_mark_eV": -0.6}}, "states_at_the_fermi_level_per_eV_per_atom": 0.41, "mean_states_per_eV_per_atom_in_ranges_from_the_fermi_level": {"−1.5 to 0 eV": 0.42, "−0.3 to 0 eV": 0.46, "0 to 0.3 eV": 0.37, "0 to 1.5 eV": 0.23}, "shares_at_the_fermi_level_percent": {"Sn 5p": 35, "Sn 5s": 2, "the rest": 62}, "states_at_the_fermi_level_per_eV_per_atom_of_its_element": {"Au 5d": 0.015, "Sn 5s": 0.044, "Sn 5p": 0.64}}, "structure": {"cell": {"a": 4.686, "b": 6.696, "c": 14.071}, "sites": [["Mg", "4g", 0, 0.2276, 0], ["Mg", "8l", 0, 0.2592, 0.3423], ["Au", "2b", 0, 0.5, 0.5], ["Sn", "4j", 0.5, 0, 0.3332]], "relaxed_in": "r²SCAN", "starting_structure": "a calculated one from the Alexandria database"}, "ground_state": {"method": "r²SCAN", "program": "our DFT code", "energy_above_hull_meV_per_atom": 58, "magnetic_order": "none"}, "notes_on_the_results": {"notes": ["Within 1.5 eV of the Fermi level the density of states, per eV and atom and averaged over about 0.1 eV, is highest (0.64) at −1.40 eV. It stays above half of that from −2.93 to +0.38 eV, which reaches beyond those 1.5 eV. Within 1.5 eV of the Fermi level it is lowest (0.087) at +1.30 eV.", "The rest of the states lies in shells that aren't named, such as most elements' outer s, or in no orbital, as between the atoms. At the Fermi level it is so large that the named shells are a poor description. Most metals' empty p shells aren't projected on, so their neighbours' counts and shares take in part of that weight."]}, "run_times": {"this_property": ["Our DFT code, r²SCAN single point with density of states (9 atoms, 8×8×8 k-mesh, 15×15×15 k-mesh for the density of states): 45 s on 16 vCPUs (AMD EPYC)."]}}